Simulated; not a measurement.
{"formula": "TmRh4B4", "space_group": "P4_2/nmc", "property": "relaxed structure and formation energy", "method": {"name": "r²SCAN", "program": "our DFT code", "known_error": "On compounds of trivalent lanthanides with 4f in the core in our tests, it missed measured volumes by 1.5% and five formation enthalpies by 0.1 eV per atom on average. Its competing phases and elements may have used any of our builds. Put on one zero, their energies agreed within 0.13 meV per atom in nine of ten, but about one magnetic run in fifty ended in another state."}, "notes": ["A learned potential took the relaxation's first steps, and DFT finished it. No distortion of lower symmetry was looked for, except any that an order of spins or orbitals brings, so the crystal may be unstable against one.", "The hull is built from a list of measured and predicted phases of these elements, in the same method. Most of those were relaxed by a learned potential and then loosely by DFT, which in a few left the potential's cell as it was.", "The states at the Fermi level are averaged over about 0.1 eV.", "Tm is calculated as trivalent, with its 4f electrons held in the core, so their moment and levels are left out. Its PAW file is pslibrary's, regenerated with an added f projector that was set by agreement with VASP.", "Holding 4f in the core leaves false steps in formation energy from one lanthanide to the next. The energy above the hull mostly cancels these steps. A frozen 4f shell overstates the lanthanides' contraction."], "values": {"formation_energy_eV_per_atom": -0.647, "energy_above_hull_meV_per_atom": 16, "band_gap_eV": 0.0, "states_at_fermi_level_per_eV_per_atom": 0.45, "unenhanced_sommerfeld_coefficient_mJ_per_K2_per_mol_of_atoms": 1.06, "density_g_per_cm3": 10.03, "volume_Å3_per_atom": 11.48, "magnetic_order_without_4f_moments": "none", "dimensions_of_bonding": 3, "is_polar": false, "nearest_neighbours_Å": {"B–B": 1.8, "Rh–B": 2.19, "Tm–Rh": 2.92}, "neighbours": {"Tm": "12 Rh (4 at 2.92 and 8 at 3.15 Å) and 12 B (8 at 3.00 and 4 at 3.13 Å)", "Rh": "5 B (2 at 2.19, 2 at 2.21 and 1 at 2.22 Å), 6 Rh at 2.63 to 3.05 Å and 3 Tm (1 at 2.92 and 2 at 3.15 Å)", "B": "1 B at 1.80 Å, 5 Rh (2 at 2.19, 2 at 2.21 and 1 at 2.22 Å) and 3 Tm (2 at 3.00 and 1 at 3.13 Å)"}, "lowest_mixture_of_other_formulas": [{"formula": "Tm2Rh9B6", "space_group": "P6/mmm", "share_of_atoms": 0.63, "formation_energy_eV_per_atom": -0.703, "structure_is_from": "the Materials Project"}, {"formula": "TmRhB4", "space_group": "Pbam", "share_of_atoms": 0.222, "formation_energy_eV_per_atom": -0.705, "structure_is_from": "the Materials Project"}, {"formula": "RhB", "space_group": "P6_3/mmc", "share_of_atoms": 0.148, "formation_energy_eV_per_atom": -0.435, "structure_is_from": "the Materials Project"}], "energy_above_that_mixture_meV_per_atom": 16}, "measured": ["The measured Néel temperature is 0.4 K, from heat capacity and thermal expansion (Hamaker et al., Physics Letters A, 1981). The calculation holds the 4f electrons of Tm in the core, and so leaves out their moments.", "The measured superconducting critical temperature is 9.86 K (quoted by Buzea and Yamashita, arXiv:cond-mat/0108265, 2001).", "Measured: band gap 0 eV (B4CeCo4 type, a metal, no gap)."], "structure": {"origin_choice": 2, "cell": {"a": 5.292, "c": 7.376}, "sites": [["Tm", "2a", 0.75, 0.25, 0.75], ["Rh", "8g", 0.25, 0.5015, 0.6035], ["B", "8g", 0.25, 0.0801, 0.8986]], "relaxed_in": "r²SCAN", "before_relaxation": {"source": "a calculated one from the Materials Project", "space_group": "P4_2/nmc", "origin_choice": 2, "cell": {"a": 5.326, "c": 7.445}, "sites": [["Tm", "2a", 0.75, 0.25, 0.75], ["Rh", "8g", 0.25, 0.5016, 0.6044], ["B", "8g", 0.25, 0.0815, 0.8983]]}}, "notes_on_the_results": {"notes": ["The formation energy is relative to hcp Tm (taken without spin, though weak 5d moments would lower that metal by about 25 meV per atom in r²SCAN with 4f frozen), fcc Rh and α-rhombohedral B.", "Another structure of this formula, one from the Materials Project in space group Ccce, lies 1 meV per atom below the crystal, which counts as a tie, and has nearly the same volume.", "The relaxed crystal is itself among the listed phases, one from the Materials Project, and the Materials Project or the COD lists a sample in its space group.", "No lower state came from starting with parallel or opposed spins."]}, "run_times": {"relaxation_and_ground_state": ["The learned potential PET-OMat, first guess at the structure, which DFT may not use (18 atoms): 14 s on 4 vCPUs (Intel Xeon).", "Our DFT code, r²SCAN single point, 11 runs (18 atoms): from 11 s (150 k-points, light settings) to 55 s (150 k-points, spin-polarised, light settings) on 4 vCPUs, summing to 4.5 min.", "Our DFT code, r²SCAN relaxation (18 atoms, 245 k-points, 4 steps): 12 s on 16 vCPUs (AMD EPYC).", "Our DFT code, r²SCAN single point with band energies (18 atoms, 216 k-points, bands at 123 k-points): 22 s on 4 vCPUs (AMD EPYC 9R45).", "Together these used 24 vCPU-minutes."]}}